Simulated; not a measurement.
{"material": "amorphous Hf₆₈Al₃₂ oxynitride with 37% N", "family": "amorphous high-κ oxides", "design": {"base": "Hf", "second": "Al", "second_percent": 32, "third": null, "third_percent": 0, "fourth": null, "fourth_percent": 0, "nitrogen": 37}, "nominal_atomic_percent": {"Al": 12.54, "Hf": 26.64, "N": 22.51, "O": 38.32}, "method": "One cell of this glass, which learned potentials quenched from the melt and DFT then relaxed. One cell's values scatter about the glass's. Springs kept the hot anions from pairing. So fast a quench leaves more disorder than a real glass has, and the composition may really crystallise or unmix. VASP then calculated the cells in r²SCAN+rVV10 at one k-point, without spin. A cell counts as relaxed if no force is over 0.15 eV/Å. A learned potential proposes how the ions follow a strain or a field, and directions in which it slides are pinned. That can leave one cell's modulus a fifth too high. The moduli are Voigt's averages, an upper bound. Neighbours are counted within 1.32 times the cation's usual distance to its three nearest anions, and their means are over the cations. The mean bond length averages each kind of bond's median. The formation energy is from the elements' crystals and molecules, whose runs had their own cutoff and k-meshes, with no correction. The electrons' responses are plain r²SCAN's. The spectrum is of independent electrons on a finer mesh, with the empty bands raised by HSE06's shift. Tauc's line is fitted where α is 30,000 to 200,000 per cm, and no gap is given where it ends well below the cells' lowest transitions. The index is at 633 nm, from ε∞ in a finite field, with that spectrum's dispersion.", "check_against_measurements": {"summary": "Against measurements on dense films and bulk glasses of oxides and oxynitrides, this method's mean error, and its root-mean-square error in a change, were: density 1% low and 5% (45 cases); Young's modulus 18% low and 21% (29 cases); index 1% high and 3% (34 cases); dielectric constant κ 3% low and 37% (76 cases); Tauc gap 13% low and 23% (31 cases, and 1 with no value). Over amorphous materials of all sorts, they were 1% high and 2% for 50 bond lengths, and 1% high and 13% for 53 coordination numbers. No formation energy or thermal conductivity was compared.", "properties": {"density": {"bar": "met", "least_change_taken_as_resolved": "12%"}, "Young's modulus": {"bar": "missed, with an error in a change of 21% (23% among films), against a bar of 11% and 64% for predicting no change", "least_change_taken_as_resolved": "26%"}, "refractive index": {"bar": "missed, with an error in a change of 4.1% among films, against a bar of 3.5% and 19% for predicting no change", "least_change_taken_as_resolved": "7%"}, "dielectric constant κ": {"bar": "missed, with an error in a change of 37% (45% among films), against a bar of 15% and 90% for predicting no change", "least_change_taken_as_resolved": "57%"}, "Tauc gap": {"bar": "missed, with an error in a change of 23%, against a bar of 9% and 39% for predicting no change", "least_change_taken_as_resolved": "26%"}, "mean bond length": {"bar": "missed, with an error in a change of 2.7% among films, against a bar of 2% and 22% for predicting no change", "least_change_taken_as_resolved": "4%"}, "mean coordination number": {"bar": "missed, with an error in a change of 13% (15% among films), against a bar of 10% and 69% for predicting no change", "least_change_taken_as_resolved": "17%"}}}, "atoms_in_the_cell": {"Al": 12, "Hf": 26, "N": 22, "O": 37}, "density_g_per_cm3": 7.913, "youngs_modulus_gpa": 158.469, "mean_coordination": 5.316, "mean_bond_length_angstrom": 2.062, "formation_energy_ev_per_atom": -2.779, "static_dielectric_constant": 16.728, "refractive_index": 2.194, "tauc_gap_ev": 3.76, "bulk_modulus_gpa": 132.741, "shear_modulus_gpa": 60.901, "electronic_dielectric_constant": 4.599, "hse06_gap_between_levels_at_gamma_ev": 4.085, "failures": [], "structure_from_the_learned_potential": {"cubic_cell_side_angstrom": 10.716, "positions_angstrom": {"Al": [[0.325, 7.538, 6.049], [5.527, 7.838, 3.539], [8.956, 8.547, 0.126], [2.302, 8.495, 3.893], [10.494, 2.073, 7.357], [3.611, 10.33, 5.163], [7.022, 6.796, 6.311], [9.351, 6.506, 8.262], [2.667, 10.422, 0.653], [3.2, 2.111, 6.932], [3.656, 3.567, 1.724], [10.678, 4.734, 5.613]], "Hf": [[7.451, 5.886, 1.196], [3.888, 10.226, 8.643], [8.811, 1.471, 4.727], [3.893, 7.616, 6.566], [1.894, 5.089, 7.717], [1.276, 10.464, 6.56], [4.764, 1.969, 3.921], [1.252, 7.941, 9.214], [1.708, 1.252, 3.56], [8.102, 3.661, 7.255], [2.384, 5.564, 4.136], [5.018, 2.583, 9.336], [9.86, 3.652, 10.172], [8.221, 0.751, 9.758], [6.726, 8.519, 8.901], [5.723, 10.112, 1.106], [9.518, 4.08, 2.973], [6.856, 2.586, 1.68], [10.279, 0.853, 1.384], [8.352, 9.019, 3.736], [5.111, 4.679, 6.828], [0.238, 6.559, 1.793], [6.365, 0.288, 6.623], [6.145, 4.891, 4.006], [9.033, 9.411, 6.802], [1.969, 2.565, 9.704]], "N": [[7.699, 10.287, 8.156], [1.76, 10.104, 4.46], [2.986, 1.553, 5.183], [7.872, 10.246, 5.273], [4.309, 5.903, 5.133], [3.106, 9.615, 6.812], [0.099, 5.365, 3.858], [1.566, 1.484, 7.798], [4.726, 1.197, 7.786], [8.117, 7.639, 7.472], [7.852, 2.788, 3.463], [0.306, 8.889, 7.365], [0.822, 4.173, 9.116], [3.531, 3.677, 7.91], [10.651, 6.02, 6.974], [7.123, 5.008, 5.986], [9.786, 3.198, 5.997], [9.177, 2.209, 8.67], [2.686, 6.93, 8.085], [5.264, 3.598, 2.62], [9.632, 4.995, 1.133], [0.581, 2.279, 0.335]], "O": [[3.435, 0.922, 10.224], [7.953, 5.428, 3.146], [1.956, 7.405, 5.335], [3.888, 9.675, 1.637], [5.179, 3.332, 5.305], [1.761, 4.427, 5.75], [9.398, 7.924, 1.775], [4.074, 8.635, 4.329], [8.684, 2.046, 0.742], [8.786, 4.925, 8.784], [7.467, 9.622, 10.711], [9.9, 7.658, 9.56], [9.758, 8.261, 5.012], [7.512, 7.238, 10.432], [1.372, 0.032, 1.811], [5.248, 0.225, 4.926], [1.261, 6.923, 0.198], [5.549, 6.659, 7.459], [5.84, 0.965, 2.343], [6.266, 3.677, 8.292], [10.111, 0.603, 6.286], [3.227, 1.949, 2.484], [6.861, 4.224, 0.441], [5.439, 9.146, 7.363], [5.087, 9.27, 9.94], [1.914, 7.231, 2.817], [6.801, 7.619, 4.762], [3.68, 3.443, 10.691], [5.735, 6.408, 2.492], [9.158, 10.714, 3.008], [7.416, 1.951, 6.258], [6.325, 1.383, 10.465], [10.613, 2.126, 3.316], [6.551, 8.977, 2.578], [9.777, 10.273, 10.636], [2.511, 4.605, 2.464], [2.214, 9.524, 9.873]]}}, "structure_relaxed_by_dft": {"cubic_cell_side_angstrom": 10.716, "positions_angstrom": {"Al": [[0.329, 7.533, 6.048], [5.527, 7.852, 3.53], [8.96, 8.547, 0.129], [2.303, 8.492, 3.882], [10.493, 2.057, 7.338], [3.617, 10.329, 5.141], [7.026, 6.79, 6.315], [9.345, 6.505, 8.27], [2.664, 10.435, 0.643], [3.195, 2.112, 6.93], [3.654, 3.585, 1.731], [10.686, 4.734, 5.625]], "Hf": [[7.469, 5.896, 1.21], [3.884, 10.21, 8.631], [8.792, 1.45, 4.726], [3.9, 7.623, 6.562], [1.891, 5.09, 7.734], [1.282, 10.474, 6.52], [4.78, 1.979, 3.926], [1.248, 7.955, 9.199], [1.716, 1.274, 3.539], [8.106, 3.659, 7.257], [2.377, 5.563, 4.154], [5.009, 2.581, 9.346], [9.858, 3.658, 10.182], [8.228, 0.746, 9.759], [6.728, 8.509, 8.905], [5.726, 10.119, 1.099], [9.514, 4.083, 3.006], [6.852, 2.587, 1.675], [10.258, 0.843, 1.405], [8.342, 8.999, 3.737], [5.116, 4.667, 6.836], [0.246, 6.56, 1.8], [6.36, 0.279, 6.627], [6.146, 4.904, 4.006], [9.034, 9.407, 6.801], [1.962, 2.567, 9.723]], "N": [[7.693, 10.268, 8.156], [1.775, 10.112, 4.426], [2.996, 1.549, 5.173], [7.86, 10.231, 5.271], [4.304, 5.9, 5.143], [3.109, 9.626, 6.796], [0.103, 5.382, 3.874], [1.56, 1.498, 7.78], [4.72, 1.194, 7.79], [8.117, 7.636, 7.472], [7.843, 2.784, 3.465], [0.32, 8.893, 7.35], [0.84, 4.197, 9.163], [3.54, 3.675, 7.912], [10.661, 6.019, 6.993], [7.129, 4.999, 5.99], [9.792, 3.191, 5.985], [9.193, 2.198, 8.668], [2.69, 6.943, 8.084], [5.262, 3.616, 2.62], [9.615, 4.996, 1.162], [0.564, 2.288, 0.348]], "O": [[3.429, 0.936, 10.214], [7.96, 5.434, 3.167], [1.954, 7.406, 5.323], [3.887, 9.691, 1.626], [5.197, 3.339, 5.306], [1.759, 4.424, 5.766], [9.399, 7.916, 1.777], [4.073, 8.628, 4.325], [8.683, 2.032, 0.735], [8.792, 4.92, 8.79], [7.478, 9.626, 0.008], [9.891, 7.682, 9.547], [9.753, 8.25, 5.014], [7.52, 7.238, 10.437], [1.373, 0.055, 1.799], [5.252, 0.223, 4.92], [1.231, 6.923, 0.179], [5.553, 6.655, 7.451], [5.843, 0.97, 2.341], [6.278, 3.638, 8.284], [10.105, 0.592, 6.267], [3.244, 1.96, 2.479], [6.871, 4.236, 0.448], [5.421, 9.142, 7.38], [5.1, 9.29, 9.941], [1.913, 7.223, 2.811], [6.787, 7.618, 4.767], [3.676, 3.445, 10.7], [5.749, 6.415, 2.498], [9.143, 10.701, 3.009], [7.417, 1.94, 6.269], [6.323, 1.377, 10.46], [10.596, 2.113, 3.321], [6.548, 8.983, 2.574], [9.787, 10.27, 10.64], [2.484, 4.596, 2.474], [2.215, 9.53, 9.868]]}}, "run_times": ["melt and quench on the learned potential PET-MAD-S 1.6 (with VASP's single points, to correct its pressure), 6 runs (97 to 102 atoms): 5,177 to 5,506 s each on 4 vCPUs (AMD EPYC).", "r²SCAN+rVV10 relaxation in VASP, 6 runs (97 to 102 atoms): 292 to 2,593 s each on 16 vCPUs (AMD EPYC).", "r²SCAN response to a field in VASP, 4 runs (97 to 102 atoms): 1,085 to 1,792 s each on 16 vCPUs (AMD EPYC, Intel Xeon).", "r²SCAN+rVV10 force constants in VASP, 4 runs (97 to 102 atoms): 401 to 1,093 s each on 16 vCPUs (AMD EPYC, Intel Xeon).", "r²SCAN+rVV10 elastic constants in VASP, 6 runs (97 to 102 atoms): 669 to 1,359 s each on 16 vCPUs (AMD EPYC, Intel Xeon).", "HSE06 levels in VASP, 4 runs (97 to 102 atoms): 143 to 255 s each on 16 vCPUs (AMD EPYC, Intel Xeon).", "r²SCAN optical spectrum in VASP, 4 runs (97 to 102 atoms): 553 to 1,266 s each on 16 vCPUs (AMD EPYC, Intel Xeon)."]}